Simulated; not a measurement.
{"formula": "Y5PdAl4", "space_group": "P4/mmm", "property": "surface energy and work function", "of": {"face": "(0 0 1)", "terminations": ["Y, with Pd at 1.69 Å beneath it as cut", "Al, with Y at 1.82 Å, Al at 3.64 Å, Y at 5.45 Å, Al at 7.27 Å, Y at 9.09 Å and Al at 10.91 Å beneath it as cut"]}, "method": {"name": "r²SCAN on a slab", "program": "dft", "known_error": "In our r²SCAN tests, work functions were 0.2 eV too low on average and up to 0.7 (37 faces of 16 crystals), and five elements' mean surface energies within 21% of measurement; compounds' are untested."}, "notes": ["The surface stress is rough: in our test on one face of a metal, it went from 0.8 to 1.9 N/m with the mesh and the thickness.", "The cut breaks 31.2 Y–Al (3.13 Å) and 7.8 Y–Y (3.66 Å) bonds per nm², for the two new faces together.", "The slab's two sides differ, so its energy and stress are their means, and any pair of numbers is in the order of the terminations.", "The slab is bare and stoichiometric. A learned potential (PET-OMat) chose its cut and starting positions, from which r²SCAN relaxed it, with its middle held. A reconstruction may have been missed, and no other thickness was tried."], "structure": {"cell": {"a": 3.578, "c": 17.968}, "sites": [["Y", "1a", 0, 0, 0], ["Y", "2g", 0, 0, 0.2025], ["Y", "2g", 0, 0, 0.4059], ["Pd", "1d", 0.5, 0.5, 0.5], ["Al", "2h", 0.5, 0.5, 0.101], ["Al", "2h", 0.5, 0.5, 0.3035]], "relaxed_in": "r²SCAN", "starting_structure": "a calculated one from the Alexandria database", "slab": {"atoms": 10, "thickness_A": 18.0, "surface_cell": {"a": 3.58, "b": 3.58, "gamma": 90.0}}}, "values": {"mean_surface_energy_J_per_m2": 1.45, "work_function_eV": [3.29, 3.97], "mean_tensile_surface_stress_averaged_over_directions_N_per_m": 0.7, "outer_atoms_move_out_from_slab_middle_A": [{"Y": -0.07}, {"Al": -0.15}]}, "ground_state": {"method": "r²SCAN", "program": "dft", "energy_above_hull_meV_per_atom": 41, "magnetic_order": "none"}, "notes_on_the_results": {"notes": ["Another cut of this face gives 1.45 J/m², as the mean of its two sides.", "Another cut of this face gives 1.43 J/m²."]}, "run_times": {"this_property": ["The learned potential PET-OMat, first guess at the structure, which DFT may not use (10 atoms): 7 s on 4 vCPUs (AMD EPYC).", "The learned potential PET-OMat, screening and relaxations of candidate slabs, 3 runs (at most 112 atoms): from 22 s (1 face) to 2.4 min (15 faces) on 16 vCPUs, summing to 3.4 min.", "r²SCAN relaxation in a fixed cell, 5 runs (cell with vacuum): from 8 s (10 atoms, 121 k-points, 3 steps) to 1.9 min (100 atoms, 12 k-points, 5 steps) on 16 vCPUs, summing to 3.9 min.", "r²SCAN single point, 7 runs: from 8 s (10 atoms, 1,024 k-points) to 4.1 min (20 atoms, 624 k-points) on 16 vCPUs, summing to 9.0 min.", "r²SCAN single point, 2 runs (10 atoms, 256 k-points, cell with vacuum): 66 to 87 s each on 4 vCPUs (Intel Xeon).", "Together these used 4.5 vCPU-hours.", "These runs were for 5 cuts of its faces together."]}}